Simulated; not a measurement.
{"formula": "Y12Fe6In", "space_group": "Im-3", "property": "electric field gradients and quadrupole couplings", "method": {"name": "r²SCAN", "program": "dft", "known_error": "In our tests on 74 crystals, none a known magnet or with a U, 83 quadrupole couplings lay typically 10% from the measured ones, but small ones can be far off, and in four salts with nearly degenerate d orbitals Fe's Mössbauer splittings were mostly 1.6 to 3 times too large."}, "notes": ["The gradients are for atoms at rest. Vzz is the tensor's principal value of largest size.", "Spin–orbit coupling is left out, which can move the gradients at and beside In. In our tests it moved some heavy elements' by next to nothing, and Bi's in Bi₂Se₃ by over half.", "The gradients are those of the magnetic state, whose order, uneven filling of the orbitals or slight distortion can give a site a gradient or an asymmetry that the structure's symmetry forbids. Where it makes a site's atoms differ, the largest is given.", "The remaining notes are on the crystal's structure and ground state.", "r²SCAN puts the magnetic metals Cr, Fe and Co too low in energy beside many of their compounds, so one that has been made can seem unstable, most of all where that element is among its competing phases.", "r²SCAN can give a metal moments that are too large, or that the real one lacks, and can choose the wrong order."], "caution": "Some of these results are doubtful; see the notes after them.", "structure": {"cell": {"a": 9.839}, "sites": [["Y", "24g", 0, 0.193, 0.2963], ["Fe", "12e", 0.1112, 0, 0.5], ["In", "2a", 0, 0, 0]], "relaxed_in": "r²SCAN", "starting_structure": "a calculated one from the Alexandria database"}, "values": {"sites": {"Y": {"Vzz_1e21_V_per_m2": -5.8, "asymmetry": 0.02}, "Fe": {"Vzz_1e21_V_per_m2": -5.39, "asymmetry": 0.32, "Vzz_axis": "along ⟨100⟩"}, "In": {"Vzz_1e21_V_per_m2": 0.0}}}, "ground_state": {"method": "r²SCAN", "program": "dft", "energy_above_hull_meV_per_atom": 83, "magnetic_order": "ferromagnetic"}, "notes_on_the_results": {"notes": ["By Löwdin's projections, Fe's d orbitals hold 6.84 electrons, and dxy + dx²−y² − (dxz + dyz)/2 − dz² is −0.01, with z along the axis of Vzz. These counts move charge from anions to cations, so they compare only between sites with like neighbours, and to about 0.03 electron. A positive imbalance makes Vzz more positive, but uneven p orbitals, which aren't counted, often outweigh it.", "At Y, a coarser mesh of k-points may change the gradient by up to a quarter, or by 0.04 × 10²¹ V/m² where it is small."]}, "run_times": {"this_property": ["r²SCAN single point with electric field gradients, 2 runs (19 atoms, spin-polarised): 39 s (8×8×8 k-mesh) and 44 s (6×6×6 k-mesh) on 16 vCPUs.", "r²SCAN single point (19 atoms, 6×6×6 k-mesh, spin-polarised): 34 s on 16 vCPUs (AMD EPYC).", "Together these used 31 vCPU-minutes."]}}